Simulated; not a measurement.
{"formula": "BaPtV2O8", "space_group": "C2/m", "property": "spin–orbit splittings at the band edges", "method": {"name": "r²SCAN with spin–orbit coupling", "program": "dft", "known_error": "In our tests on 11 semiconductors with no atom heavier than tellurium, r²SCAN's split-off energies were typically 5% under the measured ones (in Carrier and Wei, arXiv:cond-mat/0403409), while its gaps are usually too narrow, and its spin splittings have had only one test against measurement (Sakano et al., arXiv:1205.3005)."}, "notes": ["The bands, and so the gap, were made self-consistent with spin–orbit coupling, with no atom moved.", "The crystal has an inversion, which with time reversal keeps every level twofold, so no band's spins are split.", "Coordinates of k are in the reciprocal axes of the conventional cell.", "The remaining notes are on the crystal's structure and ground state.", "In our tests on thirteen oxides of pentavalent V, the gap in r²SCAN was from 13% narrower than the measured one to 30% wider, and more often wider."], "values": {"r²SCAN_gap_without_the_coupling_eV": 2.06, "r²SCAN_gap_with_the_coupling_eV": 2.02, "valence_top_at": "near k = (0.42, 0.5, −0.5)", "conduction_bottom_at": "near k = (0.46, 0, 0.13)", "valence_spin_splitting_meV": 0, "valence_spin_splitting_coefficient_α_eV_Å": 0, "conduction_spin_splitting_meV": 0, "conduction_spin_splitting_coefficient_α_eV_Å": 0}, "structure": {"cell": {"a": 8.523, "b": 5.591, "c": 7.656, "beta": 94.34}, "sites": [["Ba", "2a", 0, 0, 0], ["Pt", "2c", 0, 0, 0.5], ["V", "4i", 0.3744, 0, 0.702], ["O", "4i", 0.2293, 0, 0.5388], ["O", "4i", 0.3129, 0, 0.902], ["O", "8j", 0.009, 0.2422, 0.3107]], "relaxed_in": "r²SCAN", "starting_structure": "a calculated one, made by putting other elements into a structure from the Materials Project or the Crystallography Open Database and relaxing it with the learned potential PET-OMat"}, "ground_state": {"method": "r²SCAN", "program": "dft", "energy_above_hull_meV_per_atom": 0, "magnetic_order": "none"}, "notes_on_the_results": {"notes": ["Without the coupling, neither edge is a threefold level that lies clear of the other bands, so no split-off energy is given."]}, "run_times": {"this_property": ["r²SCAN+SOC single point with band energies (12 atoms, 48 k-points, with a search for the band edges over many further k-points): 9 s on 16 vCPUs (AMD EPYC)."]}}